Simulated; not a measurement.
{"formula": "Ac2NpO6", "space_group": "Pnnm", "property": "band gap", "method": {"name": "HSE06, without phonons or spin–orbit coupling", "program": "dft", "known_error": "We have no test on such magnets, and in our tests on four magnetic dioxides of actinides HSE06 missed the measured gap by 0.3 eV on average."}, "notes": ["The least direct gap is taken within one spin.", "Spin–orbit coupling, which is left out, splits a partly filled f shell, and may change this gap markedly.", "Coordinates of k are in the reciprocal axes of the conventional cell.", "The remaining notes are on the crystal's structure and ground state.", "A partly filled 5f shell has several states in r²SCAN, and a calculation can end in one that is up to 0.1 eV per atom above the lowest, with another gap and another ranking of the magnetic orders.", "The ground state's moments on neptunium are the spins alone, without the orbital moments that spin–orbit coupling brings. The real moments on neptunium, and their order, may be quite different, or they may vanish.", "r²SCAN puts the filled 5f levels of neptunium too high and the empty ones too low, so the real gap may be much wider than r²SCAN's, as it was by 1.5 to 2 eV in our tests of three dioxides.", "r²SCAN can choose the wrong magnetic order, or give one to a crystal that really has none."], "caution": "The crystal's structure or ground state is in some doubt; see the notes after the results.", "values": {"band_gap_eV": 4.06, "gap_type": "indirect, but nearly direct", "valence_top_at": "zone-boundary point k = (0, 0, 0.5)", "conduction_bottom_at": "Γ", "least_direct_gap_eV": 4.09, "least_direct_gap_at": "Γ", "band_gap_with_spin_orbit_eV": null}, "structure": {"cell": {"a": 6.097, "b": 6.189, "c": 9.588}, "sites": [["Ac", "4e", 0, 0, 0.2842], ["Np", "2c", 0, 0.5, 0], ["O", "4g", 0.2878, 0.341, 0], ["O", "8h", 0.1458, 0.6887, 0.1561]], "relaxed_in": "r²SCAN", "starting_structure": "a calculated one from the Alexandria database"}, "ground_state": {"method": "r²SCAN", "program": "dft", "energy_above_hull_meV_per_atom": 0, "band_gap_eV": 2.12, "band_gap_with_spin_orbit_eV": 1.85, "magnetic_order": "ferromagnetic", "kind_of_order_is_decided_in_this_method": false}, "notes_on_the_results": {"notes": ["Both edges belong to the majority spin.", "HSE06 with spin–orbit coupling isn't set up here for magnets. The change that the coupling makes in r²SCAN would leave a gap of 3.79 eV, but what it does to this partly filled shell there needn't hold in HSE06.", "The remaining notes are on the crystal's structure and ground state.", "The magnetic order is undecided, since the lowest states are too close to rank with confidence."]}, "run_times": {"this_property": ["HSE06 single point with band energies, 2 runs (18 atoms, 18 k-points, bands at 7 k-points, spin-polarised): 11 to 17 min each on 32 vCPUs (Intel Xeon).", "PBEsol+U single point, 2 runs (18 atoms, 8 k-points, spin-polarised): 24 to 39 s each on 4 vCPUs (Intel Xeon).", "PBEsol+U search for the lowest filling of the orbitals (18 atoms, 8 k-points, spin-polarised, light settings): 7.4 min on 4 vCPUs (Intel Xeon).", "Together these used 15 vCPU-hours."]}}